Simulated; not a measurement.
{"formula": "Zr4Co2Al5", "space_group": "P2/m", "property": "relaxed structure and formation energy", "method": {"name": "r²SCAN", "program": "dft", "known_error": "On magnetic metals in our tests, it missed measured formation enthalpies by 0.08 eV per atom and volumes by 2% on average. Its competing phases and elements may have used any of our builds. Put on one zero, their energies agreed within 0.13 meV per atom in nine of ten, but about one magnetic run in fifty ended in another state."}, "notes": ["A learned potential took the relaxation's first steps, and DFT finished it. No distortion of lower symmetry was looked for, except any that an order of spins or orbitals brings, so the crystal may be unstable against one.", "The hull is built from a list of measured and predicted phases of these elements, in the same method. Most of those were relaxed by a learned potential and then loosely by DFT, which in a few left the potential's cell as it was.", "In our tests the cohesive energies of 22 transition metals missed by 0.4 eV per atom on average, and a compound carries its elements' errors in proportion.", "The states at the Fermi level are averaged over about 0.1 eV.", "A label such as Zr1 counts that element's sites, in the structure's order.", "The formation energy is relative to ω-Zr (lower in r²SCAN than its usual form), ferromagnetic fcc Co (lower in r²SCAN than its usual form) and fcc Al.", "Our list of phases has no other structure of this formula, so none was compared.", "r²SCAN puts the magnetic metals Cr, Fe and Co too low in energy beside many of their compounds, so one that has been made can seem unstable, most of all where that element is among its competing phases. In our tests, the formation energies of CoSb, Co₂P, Zr₂Co, HfCo₂, FeGe, FeSi and Cr₃Si lay about 0.1 to 0.2 eV per atom above measured ones, but those of Pt's alloys with Cr or Fe (CrPt₃, FePt, FePt₃ and Fe₃Pt) lay about as far below.", "r²SCAN can give a metal moments that are too large, or that the real one lacks, and can choose the wrong order."], "values": {"formation_energy_eV_per_atom": -0.423, "energy_above_hull_meV_per_atom": 126, "cohesive_energy_eV_per_atom": 4.98, "band_gap_eV": 0.0, "states_at_fermi_level_per_eV_per_atom": 0.44, "unenhanced_sommerfeld_coefficient_mJ_per_K2_per_mol_of_atoms": 1.04, "density_g_per_cm3": 5.25, "volume_Å3_per_atom": 17.78, "magnetic_order": "antiferromagnetic", "kind_of_order_is_decided_in_this_method": true, "net_moment_μB_per_formula_unit": 0.0, "dimensions_of_bonding": 3, "is_polar": false, "nearest_neighbours_Å": {"Zr–Co": 2.59, "Co–Al": 2.62, "Al–Al": 2.69}, "neighbours": {"Zr1": "4 Co (2 at 2.65 and 2 at 2.69 Å), 6 Al (4 at 3.00 and 2 at 3.07 Å) and 3 Zr (2 at 3.18 and 1 at 3.40 Å)", "Zr2": "2 Co at 2.59 Å (76° apart), 8 Al at 2.93 to 3.04 Å and 3 Zr (2 at 3.18 and 1 at 3.48 Å)", "Co": "6 Zr (2 at 2.59, 2 at 2.65 and 2 at 2.69 Å), 1 Co at 2.60 Å and 2 Al at 2.62 and 2.64 Å", "Al1": "6 Al (2 at 2.69, 2 at 2.74 and 2 at 3.18 Å) and 4 Zr at 2.99 Å", "Al2": "1 Co at 2.64 Å, 4 Al (1 at 2.74, 1 at 2.81 and 2 at 3.18 Å) and 6 Zr (2 at 3.00, 2 at 3.04 and 2 at 3.07 Å)", "Al3": "1 Co at 2.62 Å, 4 Al (1 at 2.69, 1 at 2.81 and 2 at 3.18 Å) and 6 Zr (2 at 2.93, 2 at 3.00 and 2 at 3.02 Å)"}, "lowest_mixture_of_other_formulas": [{"formula": "Zr6Al7", "space_group": "R-3m", "share_of_atoms": 0.473, "formation_energy_eV_per_atom": -0.558, "structure_is_by_analogy": true}, {"formula": "Co2ZrAl", "space_group": "Fm-3m", "share_of_atoms": 0.364, "formation_energy_eV_per_atom": -0.513, "structure_is_from": "the Materials Project"}, {"formula": "ZrAl2", "space_group": "P6_3/mmc", "share_of_atoms": 0.164, "formation_energy_eV_per_atom": -0.607, "structure_is_from": "the Materials Project"}], "energy_above_that_mixture_meV_per_atom": 126}, "structure": {"cell": {"a": 6.986, "b": 3.184, "c": 8.815, "beta": 94.35}, "sites": [["Zr", "2m", 0.2717, 0, 0.5552], ["Zr", "2m", 0.3316, 0, 0.1357], ["Co", "2n", 0.4295, 0.5, 0.3593], ["Al", "1b", 0, 0.5, 0], ["Al", "2n", 0.0512, 0.5, 0.3117], ["Al", "2n", 0.3157, 0.5, 0.8439]], "relaxed_in": "r²SCAN", "before_relaxation": {"source": "a calculated one from the Alexandria database", "space_group": "P2/m", "cell": {"a": 7.009, "b": 3.221, "c": 8.755, "beta": 94.37}, "sites": [["Zr", "2m", 0.273, 0, 0.5562], ["Zr", "2m", 0.3282, 0, 0.1398], ["Co", "2n", 0.4261, 0.5, 0.3597], ["Al", "1b", 0, 0.5, 0], ["Al", "2n", 0.048, 0.5, 0.3151], ["Al", "2n", 0.3202, 0.5, 0.8462]]}}, "notes_on_the_results": {"notes": ["The relaxed crystal is itself among the listed phases, one built by analogy with a form of Zr₄Co₂In₅."]}, "run_times": {"relaxation_and_ground_state": ["The learned potential PET-OMat, first guess at the structure, which DFT may not use (11 atoms): 10 s on 4 vCPUs (Intel Xeon).", "r²SCAN single point, 2 runs (11 atoms): 14 s (160 k-points, light settings) and 20 s (48 k-points, spin-polarised) on 4 vCPUs (Intel Xeon).", "r²SCAN single point, 23 runs (spin-polarised): from 6 s (11 atoms, 200 k-points, light settings) to 82 s (22 atoms, 240 k-points) on 16 vCPUs, summing to 9.3 min.", "r²SCAN relaxation, 2 runs (spin-polarised): 45 s (11 atoms, 192 k-points, 6 steps) and 61 s (22 atoms, 108 k-points, 5 steps) on 16 vCPUs (Intel Xeon).", "r²SCAN single point with band energies (22 atoms, 240 k-points, bands at 190 k-points, spin-polarised): 64 s on 16 vCPUs (AMD EPYC).", "Together these used 3.3 vCPU-hours."]}}